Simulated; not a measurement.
{"material": "amorphous SiO₂/largely crystalline HfO₂ with an oxide layer of 75% Ge and 25% Ce", "family": "dipole layers between amorphous silica and largely crystalline hafnia", "design": {"dopant": "Ge", "codopant": "Ce", "share": 25}, "added_cations_1e14_per_cm2": {"Ce": 1.81, "Ge": 5.44}, "method": "Learned potentials made this structure. NEP89 quenched the two films, and PET-MAD relaxed them, and then, with every mass set to 25 u, melted the middle of the stack at 5000 K, held it at 3200 K for 4.5 ps, cooled it to 1400 K in 9 ps and then to 100 K, and relaxed it. r²SCAN at 500 eV (PAW, Γ point, dipole correction) then relaxed it for up to 12 steps, towards 0.12 eV/Å. Atoms tagged 0 stayed where the potentials put them, and those tagged 2 moved as one body. The undoped stacks' and crystalline oxides' values were calculated beforehand in the DFT code, with the same PAW files. A threshold shift is the vacuum step of a blank, which is the same stack with a layer of HfO₂, less this stack's.", "check_against_measurements": "This method missed its check: for six elements, differences between mean shifts were 0.32 V off, where 0.25 was allowed and predicting no change gives 0.44. That supports a large change's direction, and not its size. The other quantities are unchecked. No measured shift was compared for Ce. No measured shift was compared for Ge.", "limits": "There is no silicon channel, gate metal or fixed charge, and the layer was put at the interface by hand. The potentials have no explicit long-range electrostatics. PET-MAD's energies favour large dipoles more than r²SCAN's do, so it probably exaggerates differences between layers. The slab's free faces can set its gap. The melt's height is fixed by an assumed volume for each oxide, which the added thickness mostly repeats.", "note": "This is one small glass. Its step scatters from glass to glass by 0.6 to 1.2 V, depending on the layer, so only the mean of many is a prediction. A state's shares are as the DFT code divides it among the atoms, and another division would give other shares.", "zero_of_the_shifts": "The blank only adds HfO₂ to HfO₂, which should shift nothing, yet its vacuum step lies 0.26 ± 0.05 V from that of the stack with no layer, for an unknown cause. So the zero of these shifts is unsure by about that much, and those from the blank were mostly more negative than the measured ones.", "threshold_shift_of_all_cells_V": {"mean": -0.281, "standard_error": 0.07, "cells": 121, "mean_from_the_stack_with_no_layer": -0.006}, "r2SCAN": {"vacuum_step_hafnia_less_silica_eV": -2.262, "slab_gap_eV": 0.496, "highest_filled_state_shares": {"Si": 0.03, "O": 0.95, "Hf": 0.01, "Ge": 0.01, "Ce": 0.0}, "lowest_empty_state_shares": {"Si": 0.0, "O": 0.03, "Hf": 0.0, "Ge": 0.0, "Ce": 0.96}, "threshold_shift_V": 0.33, "largest_force_left_eV_per_angstrom": 1.345, "dopants": {"Ce": {"effective_coordination_number": 3.34, "oxygen_bond_angstrom": 2.145, "share_of_its_oxygens_on_Si": 0.5, "share_of_its_oxygens_on_Hf": 0.5}, "Ge": {"effective_coordination_number": 4.2, "oxygen_bond_angstrom": 1.798, "share_of_its_oxygens_on_Si": 0.39, "share_of_its_oxygens_on_Hf": 0.48}}, "Si_O_Si_bridges": 41, "oxygens_on_one_Si": 14, "O_O_bonds": 0}, "structure_from_the_learned_potentials": {"cell_angstrom": [10.5, 10.5, 29.0], "elements": "Si O O O O Si Si O O O Si O Si O O Si Si O Si Si O O O O O O O Si O O Si O O O O O O O Si O Si Si O O Si O Si O O O O Si O O O O Si O O O Si O O Si O O Si O O Si Si Si O Hf Hf O O O O O O O O Hf O Hf O O O O O Hf O Hf O Hf O O O O O Hf Hf O O Hf Hf O O O O O Hf Hf O O O O Hf Hf O O O O Hf Hf O O O O Hf Hf O O Hf Hf O Hf Hf O O O Hf O Ge O Ce O Ce O O O O Ge Ge O Ge O O O O Ge O O O O Ge O", "tags": "000001011011011100101010101100101100001101100101011011011110000110100100221222121111112221212121122121112212111222111122122112111222222112212211111111111111111111111111", "positions_angstrom": [[2.89, 8.423, 5.76], [7.888, 6.806, 6.108], [8.286, 2.009, 7.087], [9.665, 8.575, 5.612], [4.387, 8.602, 5.185], [3.806, 3.548, 11.288], [6.776, 9.222, 8.642], [4.348, 3.498, 9.773], [6.968, 8.459, 18.348], [8.072, 8.752, 7.778], [4.007, 0.473, 12.282], [0.114, 4.767, 10.032], [1.938, 3.24, 6.827], [6.969, 10.486, 9.611], [5.315, 0.775, 19.788], [9.107, 5.36, 9.883], [1.843, 8.073, 8.301], [3.144, 2.26, 6.348], [7.732, 9.29, 15.199], [1.388, 6.0, 6.302], [6.394, 2.35, 10.589], [4.971, 0.527, 5.595], [3.899, 0.366, 13.89], [1.742, 9.541, 5.403], [7.95, 4.493, 10.578], [8.966, 5.626, 8.297], [8.913, 6.859, 10.537], [7.799, 2.957, 11.272], [0.643, 9.047, 7.76], [0.4, 2.81, 6.523], [10.304, 1.418, 10.224], [2.182, 4.626, 6.064], [4.104, 7.368, 11.018], [8.966, 9.634, 16.288], [7.006, 9.18, 5.35], [5.868, 2.868, 6.039], [1.496, 6.551, 7.833], [10.315, 5.756, 6.004], [2.77, 8.289, 11.31], [6.544, 7.906, 9.586], [8.16, 8.385, 6.183], [6.965, 10.408, 11.261], [7.884, 1.028, 11.943], [10.125, 0.452, 6.132], [8.85, 5.644, 6.673], [1.15, 2.266, 10.513], [0.329, 9.528, 6.222], [1.962, 8.181, 9.905], [4.987, 1.571, 8.099], [9.1, 2.438, 10.443], [2.89, 8.202, 15.454], [9.874, 1.693, 7.104], [3.745, 2.054, 11.929], [7.683, 8.978, 11.602], [2.157, 7.042, 5.325], [6.676, 6.537, 11.849], [7.492, 7.549, 10.873], [2.424, 4.349, 11.034], [0.123, 10.223, 14.054], [5.635, 9.435, 7.515], [4.702, 1.822, 6.506], [6.578, 3.609, 8.401], [3.113, 8.473, 7.377], [7.384, 6.323, 15.846], [10.231, 0.137, 11.232], [1.97, 3.516, 8.412], [1.373, 3.76, 9.927], [10.328, 1.296, 8.589], [8.047, 4.34, 6.209], [5.59, 2.653, 9.213], [7.188, 3.207, 6.931], [5.518, 9.542, 5.901], [3.566, 2.178, 21.988], [0.065, 0.707, 23.381], [1.826, 7.55, 18.021], [7.061, 2.177, 21.992], [5.31, 4.665, 23.757], [5.316, 7.106, 23.808], [5.271, 8.725, 20.196], [5.317, 9.914, 23.754], [8.819, 0.811, 19.791], [4.642, 6.811, 13.728], [8.856, 8.849, 20.127], [3.601, 10.116, 19.629], [7.073, 0.965, 17.983], [10.392, 4.764, 19.642], [0.062, 4.705, 21.8], [0.06, 7.429, 21.995], [0.07, 9.956, 21.796], [6.201, 9.666, 15.701], [1.818, 9.911, 23.751], [7.13, 10.201, 19.623], [3.562, 4.706, 21.802], [3.561, 4.605, 19.683], [0.063, 2.18, 21.994], [7.097, 4.745, 19.688], [1.946, 8.819, 20.044], [3.563, 7.426, 21.998], [8.811, 4.665, 23.756], [8.383, 6.399, 17.094], [7.067, 7.424, 21.989], [1.972, 1.898, 17.649], [9.078, 7.593, 18.506], [3.595, 3.203, 18.291], [1.817, 1.853, 23.804], [3.566, 0.707, 23.379], [8.958, 3.323, 14.419], [8.809, 7.109, 23.815], [3.016, 9.872, 11.586], [8.074, 10.178, 13.914], [8.756, 3.465, 20.156], [3.569, 9.951, 21.797], [7.064, 5.959, 23.384], [8.812, 3.295, 22.283], [7.658, 3.385, 12.855], [1.717, 3.846, 20.114], [9.253, 1.866, 15.982], [0.104, 1.291, 18.234], [7.062, 0.709, 23.383], [8.813, 8.545, 22.28], [0.188, 8.927, 18.137], [1.811, 4.661, 23.756], [8.817, 9.918, 23.748], [10.03, 3.86, 17.971], [8.808, 2.23, 18.193], [1.812, 8.542, 22.28], [0.339, 6.615, 19.05], [2.679, 5.375, 14.622], [4.69, 4.56, 12.269], [5.311, 1.858, 23.81], [5.312, 3.297, 22.282], [5.316, 8.543, 22.281], [1.807, 7.104, 23.81], [7.064, 9.955, 21.799], [0.058, 5.957, 23.386], [5.424, 2.218, 18.227], [2.953, 6.223, 18.872], [1.814, 3.295, 22.28], [3.56, 5.957, 23.387], [5.253, 2.775, 16.123], [8.811, 1.858, 23.81], [7.064, 4.702, 21.801], [0.19, 10.284, 19.652], [5.374, 3.534, 20.123], [1.257, 4.884, 15.662], [1.186, 6.359, 16.582], [4.134, 10.0, 15.76], [1.444, 0.454, 16.272], [5.196, 4.434, 15.059], [3.798, 0.742, 17.651], [5.792, 6.159, 16.287], [7.668, 7.663, 14.959], [2.108, 7.61, 12.662], [9.432, 0.419, 12.865], [10.254, 0.306, 15.671], [5.52, 6.034, 19.249], [5.399, 7.692, 18.728], [2.037, 0.862, 19.603], [7.5, 4.877, 15.048], [3.958, 8.56, 18.04], [1.813, 3.39, 16.329], [5.002, 6.323, 12.073], [8.578, 6.062, 19.777], [7.06, 3.532, 18.1], [9.91, 2.072, 13.307], [5.455, 10.462, 11.795], [2.915, 7.075, 14.14], [10.366, 4.667, 14.666]]}, "structure_after_r2SCAN": {"cell_angstrom": [10.5, 10.5, 29.0], "elements": "Si O O O O Si Si O O O Si O Si O O Si Si O Si Si O O O O O O O Si O O Si O O O O O O O Si O Si Si O O Si O Si O O O O Si O O O O Si O O O Si O O Si O O Si O O Si Si Si O Hf Hf O O O O O O O O Hf O Hf O O O O O Hf O Hf O Hf O O O O O Hf Hf O O Hf Hf O O O O O Hf Hf O O O O Hf Hf O O O O Hf Hf O O O O Hf Hf O O Hf Hf O Hf Hf O O O Hf O Ge O Ce O Ce O O O O Ge Ge O Ge O O O O Ge O O O O Ge O", "tags": "000001011011011100101010101100101100001101100101011011011110000110100100221222121111112221212121122121112212111222111122122112111222222112212211111111111111111111111111", "positions_angstrom": [[2.89, 8.423, 5.76], [7.888, 6.806, 6.108], [8.286, 2.009, 7.087], [9.665, 8.575, 5.612], [4.387, 8.602, 5.185], [3.807, 3.63, 11.284], [6.776, 9.222, 8.642], [4.372, 3.554, 9.778], [7.308, 8.539, 17.976], [8.072, 8.752, 7.778], [4.007, 0.54, 12.159], [0.104, 4.81, 10.055], [1.938, 3.24, 6.827], [7.026, 10.496, 9.584], [5.641, 0.904, 19.497], [9.096, 5.404, 9.875], [1.843, 8.073, 8.301], [3.144, 2.26, 6.348], [7.905, 9.319, 15.221], [1.388, 6.0, 6.302], [6.387, 2.351, 10.566], [4.971, 0.527, 5.595], [3.918, 0.309, 13.763], [1.742, 9.541, 5.403], [7.932, 4.546, 10.565], [8.966, 5.626, 8.297], [8.889, 6.888, 10.555], [7.774, 3.011, 11.207], [0.643, 9.047, 7.76], [0.4, 2.81, 6.523], [10.297, 1.463, 10.202], [2.182, 4.626, 6.064], [4.071, 7.458, 11.096], [9.174, 9.648, 16.269], [7.006, 9.18, 5.35], [5.868, 2.868, 6.039], [1.496, 6.551, 7.833], [10.315, 5.756, 6.004], [2.742, 8.404, 11.269], [6.523, 7.917, 9.605], [8.16, 8.385, 6.183], [6.986, 10.443, 11.23], [7.888, 1.039, 11.973], [10.125, 0.452, 6.132], [8.85, 5.644, 6.673], [1.127, 2.321, 10.527], [0.329, 9.528, 6.222], [1.942, 8.19, 9.893], [4.987, 1.571, 8.099], [9.068, 2.453, 10.404], [2.769, 8.236, 15.479], [9.874, 1.693, 7.104], [3.738, 2.129, 11.914], [7.668, 9.004, 11.6], [2.157, 7.042, 5.325], [6.638, 6.61, 11.928], [7.466, 7.571, 10.895], [2.423, 4.409, 11.003], [0.263, 10.31, 13.951], [5.635, 9.435, 7.515], [4.702, 1.822, 6.506], [6.578, 3.609, 8.401], [3.113, 8.473, 7.377], [7.297, 6.395, 15.945], [10.241, 0.183, 11.208], [1.97, 3.516, 8.412], [1.361, 3.806, 9.915], [10.328, 1.296, 8.589], [8.047, 4.34, 6.209], [5.58, 2.665, 9.198], [7.188, 3.207, 6.931], [5.518, 9.542, 5.901], [3.923, 2.326, 21.576], [0.422, 0.855, 22.969], [2.102, 7.66, 17.49], [7.418, 2.325, 21.58], [5.667, 4.813, 23.346], [5.673, 7.254, 23.397], [5.612, 8.836, 19.748], [5.674, 10.062, 23.342], [9.124, 0.904, 19.472], [4.514, 6.924, 13.786], [9.227, 8.955, 19.673], [3.936, 10.205, 19.279], [7.384, 1.1, 17.687], [10.768, 4.934, 19.273], [0.419, 4.853, 21.389], [0.417, 7.576, 21.584], [0.427, 10.104, 21.385], [6.359, 9.734, 15.638], [2.175, 10.059, 23.34], [7.444, 10.269, 19.235], [3.92, 4.854, 21.39], [3.949, 4.837, 19.26], [0.42, 2.328, 21.583], [7.5, 5.035, 19.206], [2.297, 8.953, 19.705], [3.92, 7.574, 21.586], [9.168, 4.813, 23.344], [8.177, 6.15, 17.307], [7.425, 7.572, 21.578], [2.297, 2.071, 17.408], [9.452, 7.678, 18.146], [3.962, 3.38, 17.93], [2.174, 2.001, 23.392], [3.923, 0.855, 22.967], [8.785, 3.32, 14.325], [9.166, 7.257, 23.404], [2.988, 9.994, 11.445], [8.223, 10.128, 13.893], [9.094, 3.646, 19.742], [3.926, 10.099, 21.385], [7.421, 6.106, 22.973], [9.169, 3.443, 21.871], [7.615, 3.423, 12.784], [2.104, 4.013, 19.695], [9.404, 1.873, 15.87], [0.441, 1.52, 18.003], [7.419, 0.857, 22.972], [9.17, 8.693, 21.868], [0.589, 9.086, 17.763], [2.168, 4.809, 23.345], [9.174, 10.066, 23.337], [10.344, 4.076, 17.567], [9.104, 2.37, 17.963], [2.17, 8.69, 21.868], [0.746, 6.78, 18.745], [2.467, 5.516, 14.495], [4.624, 4.649, 12.32], [5.668, 2.006, 23.399], [5.669, 3.445, 21.871], [5.673, 8.691, 21.87], [2.164, 7.251, 23.398], [7.421, 10.102, 21.388], [0.416, 6.105, 22.974], [5.771, 2.338, 18.016], [3.292, 6.123, 17.937], [2.171, 3.443, 21.869], [3.917, 6.104, 22.976], [5.414, 2.928, 15.846], [9.168, 2.006, 23.398], [7.422, 4.85, 21.39], [0.537, 10.412, 19.285], [5.754, 3.702, 19.706], [1.044, 4.971, 15.597], [0.84, 6.601, 16.246], [4.285, 10.008, 15.599], [1.713, 0.633, 16.061], [4.85, 4.714, 15.276], [4.121, 0.887, 17.349], [5.724, 6.623, 16.52], [7.86, 7.672, 15.114], [2.0, 7.846, 12.639], [9.47, 0.478, 12.825], [10.487, 0.378, 15.577], [5.752, 6.205, 19.1], [5.707, 7.753, 18.204], [2.392, 0.999, 19.288], [7.116, 5.028, 15.047], [4.226, 8.691, 17.671], [2.096, 3.624, 16.107], [4.962, 6.392, 12.13], [9.05, 6.249, 19.617], [7.37, 3.651, 17.728], [9.895, 2.15, 13.296], [5.449, 10.516, 11.711], [2.733, 7.193, 14.074], [10.155, 4.675, 14.618]]}, "run_times": ["melt and quench of 2 cells with the learned potential PET-MAD, 64 runs (168 atoms): 2,099 to 6,248 s each on 4 vCPUs (AMD EPYC, Intel Xeon).", "r²SCAN relaxation, 127 runs (168 atoms): 336 to 10,335 s each on 16 vCPUs (AMD EPYC, Intel Xeon).", "HSE06 single point, 4 runs (168 atoms): 605 to 1,280 s each on 16 vCPUs (AMD EPYC, Intel Xeon)."]}